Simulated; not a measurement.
{"formula": "NiSe3O9", "space_group": "Cc", "property": "spontaneous polarisation and its reversal", "method": {"name": "r²SCAN+U (U = 2.4 eV on Ni), by the Berry phase along a path from a relaxed non-polar structure, at 0 K", "program": "The DFT code, with our own scripts for that structure, the path, the branch and the barrier", "known_error": "In our tests on 22 ferroelectric phases, the polarisation at 0 K was typically 28% from the one measured at finite temperature and usually too high, by half or more in all five with barriers under 5 meV per atom. At worst it was 6.6 times the measured one in SrBi₂Ta₂O₉ and 3.5 times in Sn₂P₂S₆, or 1.9 and 2.3 times other published values, which we took up only after seeing those misses. No measurement tests the barrier or the field."}, "notes": ["The polarisation by this route is the change from the reference, a non-polar structure halfway to the reversed crystal, on the one branch that the Berry phase follows over 7 points of a path from there to the crystal, which are interpolated and not relaxed. It is the charge that this route carries, and one that moves other atoms, or turns whole molecules, can give another size or the opposite sign.", "The components add as vectors along the cell's oblique axes, and so aren't projections.", "The reference was relaxed with its symmetry held, and is given with its own axes, origin and order of sites.", "The reference is the top of the path. Another route could be easier.", "The ideal field comes from the path's steepest slope of the energy against the polarisation, with the whole crystal turning over at once. Real crystals switch at far lower fields, by moving the walls between domains, if they don't break down first.", "Of six far references that were found, DFT was given only the one that a learned potential, PET-OMat, chose after relaxing each itself. No value here is the potential's.", "References were sought only in the crystal's primitive cell. An antipolar order that needs a larger cell wasn't tried, and could lie far lower, even below the crystal.", "The remaining notes are on the crystal's structure and ground state.", "In our tests on oxides of divalent Mn or Ni, the gap in r²SCAN with a U was mostly too narrow, by up to 1.8 eV.", "r²SCAN+U can choose the wrong magnetic order, or give one to a crystal that really has none."], "caution": "Some of these results are doubtful; see the notes after them.", "values": {"spontaneous_polarisation_μC_per_cm2": null, "switching_barrier_upper_bound_meV_per_atom": 125, "polar_well_depth_upper_bound_meV_per_atom": 125, "ideal_switching_field_upper_bound_MV_per_cm": 361, "polarisation_by_this_route_μC_per_cm2": 7.8, "its_components_along_the_axes_μC_per_cm2": {"a": 3.1, "c": -5.7}, "quanta_between_branches_μC_per_cm2": {"a": 59.4, "c": 42.6}, "shifts_along_the_polarisation_Å": {"Ni": -0.04, "Se1": 0.11, "Se2": -0.01, "Se3": -0.04, "O1": -0.08, "O2": 0.04, "O3": -0.15, "O4": -0.08, "O5": 0.47, "O6": -0.24, "O7": 0.04, "O8": 0.06, "O9": -0.05}, "reference_band_gap_eV": 2.23, "reference_energy_above_the_crystal_meV_per_atom": 125, "reference_structure": {"space_group": "C2/c", "cell": {"a": 13.836, "b": 6.659, "c": 9.755, "beta": 123.28}, "sites": [["Ni", "4c", 0.25, 0.25, 0], ["Se", "4e", 0, 0.4955, 0.25], ["Se", "8f", 0.1354, 0.0928, 0.2022], ["O", "4a", 0, 0, 0], ["O", "8f", 0.0671, 0.357, 0.1814], ["O", "8f", 0.0917, 0.3705, 0.9067], ["O", "8f", 0.1772, 0.0271, 0.3893], ["O", "8f", 0.248, 0.1763, 0.2029]]}}, "structure": {"cell": {"a": 13.827, "b": 6.294, "c": 9.905, "beta": 120.07}, "sites": [["Ni", "4a", 0, 0.2352, 0], ["Se", "4a", 0.1048, 0.1113, 0.7701], ["Se", "4a", 0.2433, 0.4973, 0.739], ["Se", "4a", 0.3961, 0.0584, 0.714], ["O", "4a", 0.0001, 0.1624, 0.7991], ["O", "4a", 0.06, 0.0614, 0.5872], ["O", "4a", 0.1547, 0.3847, 0.7978], ["O", "4a", 0.1686, 0.3254, 0.1095], ["O", "4a", 0.207, 0.0265, 0.3956], ["O", "4a", 0.2764, 0.3047, 0.6559], ["O", "4a", 0.3433, 0.407, 0.3995], ["O", "4a", 0.4487, 0.0338, 0.903], ["O", "4a", 0.4868, 0.1996, 0.6913]], "relaxed_in": "r²SCAN+U (U = 2.4 eV on Ni)", "starting_structure": "a calculated one from the Alexandria database"}, "ground_state": {"method": "r²SCAN+U", "program": "dft", "energy_above_hull_meV_per_atom": 59, "magnetic_order": "antiferromagnetic"}, "notes_on_the_results": {"notes": ["The polarisation is given as this route's and not as the crystal's, since the route carries so little charge for its barrier that a field is unlikely to drive it.", "The shifts of the crystal's sites run from the reference to the crystal, and are measured from the mean of the O atoms. The largest shift in any direction is 0.76 Å, of O.", "The path has a gap at every point that was calculated.", "The search went on to far references, which take a large shear, or a shift of over 1.2 Å for some atom or 0.56 Å as a root mean square, but any that DFT was given couldn't be relaxed, or changed too far as it relaxed."]}, "run_times": {"this_property": ["r²SCAN+U relaxation, 3 runs (26 atoms, spin-polarised): from 56 s (30 k-points, 12 steps) to 4.5 min (36 k-points, 30 steps) on 16 vCPUs (AMD EPYC), summing to 6.5 min.", "r²SCAN+U single point, 2 runs (26 atoms, spin-polarised): 34 s (108 k-points) and 64 s (128 k-points) on 16 vCPUs (AMD EPYC).", "r²SCAN+U single point with band energies, 3 runs (26 atoms, 108 k-points, spin-polarised): from 62 s (bands at 92 k-points) to 69 s (bands at 120 k-points) on 16 vCPUs (AMD EPYC), summing to 3.2 min.", "r²SCAN+U single point with Berry-phase polarisation, 7 runs (26 atoms, 4×4×4 k-mesh, spin-polarised): 32 to 65 s each on 16 vCPUs (AMD EPYC), summing to 5.4 min.", "The learned potential PET-OMat, screening of polarisation-switching paths (26 atoms, 6 paths): 99 s on 4 vCPUs (AMD EPYC).", "Together these used 4.6 vCPU-hours."]}}